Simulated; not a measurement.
{"formula": "MgNi15Al4", "space_group": "P4/mmm", "property": "plasma frequency and Fermi velocity", "method": {"name": "r²SCAN", "program": "The DFT code and BoltzTraP2 26.3.1", "known_error": "In our tests on 28 metals, its plasma frequencies missed the measured ones by 13% in the median and were mostly too high, most of all in the magnets Fe and FeSn, at 1.7 and 2.6 times the measured."}, "notes": ["BoltzTraP2 interpolated the bands from 630 irreducible k-points. The sums over the Fermi surface are at 300 K, without spin–orbit coupling. The plasma frequency is Drude's, unscreened. All electrons are taken to have one mean free path λ, which isn't calculated. Correlations that make electrons heavier are left out.", "These are the figures of the magnetic order that is given, and can change much with that order.", "The remaining notes are on the crystal's structure and ground state.", "r²SCAN can give a metal moments that are too large, or that the real one lacks, and can choose the wrong order."], "structure": {"cell": {"a": 3.544, "c": 17.684}, "sites": [["Mg", "1a", 0, 0, 0], ["Ni", "1c", 0.5, 0.5, 0], ["Ni", "2e", 0, 0.5, 0.5], ["Ni", "2h", 0.5, 0.5, 0.2032], ["Ni", "2h", 0.5, 0.5, 0.4011], ["Ni", "4i", 0, 0.5, 0.1047], ["Ni", "4i", 0, 0.5, 0.3018], ["Al", "2g", 0, 0, 0.2025], ["Al", "2g", 0, 0, 0.4009]], "relaxed_in": "r²SCAN", "starting_structure": "a calculated one from the Alexandria database"}, "values": {"plasma_frequency_eV": 3.9, "rms_fermi_velocity_1e5_m_per_s": 3.62, "resistivity_times_mean_free_path_1e-16_ohm_m2": 13.1, "lowest_plasma_frequency_eV": 3.36, "highest_plasma_frequency_eV": 4.14, "resistivity_times_mean_free_path_along_best_axis_1e-16_ohm_m2": 11.5, "resistivity_times_mean_free_path_along_worst_axis_1e-16_ohm_m2": 18.4, "spin_polarisation_of_current_percent": 6}, "ground_state": {"method": "r²SCAN", "program": "dft", "energy_above_hull_meV_per_atom": 19, "magnetic_order": "ferromagnetic"}, "notes_on_the_results": {"notes": ["The plasma frequency is 4.14 eV in the ab plane and 3.36 along c, with a root mean square of 3.90.", "The resistivity times λ is 11.5 × 10⁻¹⁶ Ω m² in the ab plane and 18.4 along c, with a harmonic mean of 13.1.", "The mean plasma frequency is 2.84 eV for the majority spin and 2.67 eV for the minority spin, which add in squares. In these sums the two spins have 0.11 and 0.39 states per eV and atom, with root-mean-square velocities of 5.70 and 2.79 × 10⁵ m/s. With one relaxation time, the current's spin polarisation is 6%, in favour of the majority spin."]}, "run_times": {"this_property": ["r²SCAN single point with band energies, 13 runs (20 atoms, 1,014 k-points, spin-polarised): from 41 s (bands at 127 k-points) to 5.3 min (bands at 160 k-points) on 16 vCPUs, summing to 20 min.", "BoltzTraP2, band interpolation and Boltzmann transport, 4 runs (20 atoms): from 6 s (39 bands, 45 irreducible k-points) to 15 s (41 bands, 630 irreducible k-points) on 4 vCPUs (AMD EPYC), summing to 37 s.", "Together these used 5.3 vCPU-hours."]}}